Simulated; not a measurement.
{"formula": "Ba6Rh2Ag", "space_group": "P-31m", "property": "orbital make-up of the electronic states", "method": {"name": "r²SCAN, with Löwdin's projections of the states", "program": "our DFT code", "known_error": "In our tests on 61 crystals, our DFT code and VASP agreed within 0.05 eV on a centre and 1 point on a share nine times in ten, but another choice of orbitals often changes a share by 10 to 60% of itself, and typically moves a centre by 0.1 eV, or by 0.3 for an early metal's d and 0.7 for a metal's p."}, "notes": ["Our DFT code projects the states on free atoms' orbitals, made orthogonal by Löwdin's method, and our own script averages over energy, so counts and shares are approximate.", "A shell's centre is the mean energy of the middle 80% of its filled states, over all its element's atoms, and its marks are the means around their 10% and 90% points. Its count includes its share of the bonds, so a formally empty shell has one too.", "Energies are from the Fermi level, and states are counted down to −12 eV, or −17 for Ba 5p. A shell may have gaps between its marks, so its centre is a mean and needn't be a level. Weight in a distant band can pull a mark far out, and the centre too.", "Densities of states are of both spins, and are converged to about 5%, except beside narrow peaks and in dips. Those at the Fermi level are averaged over about 0.1 eV, so beside a steep edge they take in its tail.", "The rest of the states lies in shells that aren't named, such as most elements' outer s, or in no orbital, as between the atoms. Most metals' empty p shells aren't projected on, so their neighbours' counts and shares take in part of that weight.", "The empty d shell of Ba is projected on for the shares, and not for the counts.", "The d shell of Ba is wide enough to take in part of the neighbours' states, so its weight at the Fermi level can be too high.", "These states are calculated without spin–orbit coupling, which would split Ba 5p."], "caution": "The crystal's structure or ground state is in some doubt; see the notes after the results.", "structure": {"cell": {"a": 7.803, "c": 7.649}, "sites": [["Ba", "6k", 0.3513, 0, 0.2239], ["Rh", "2c", "1/3", "2/3", 0], ["Ag", "1b", 0, 0, 0.5]], "relaxed_in": "r²SCAN", "starting_structure": "a calculated one from the Alexandria database"}, "values": {"filled_shells": {"Ba 5p": {"electrons_per_atom": 6.0, "centre_eV": -14.06, "lower_mark_eV": -14.3, "upper_mark_eV": -13.9}, "Rh 4d": {"electrons_per_atom": 9.1, "centre_eV": -1.69, "lower_mark_eV": -2.0, "upper_mark_eV": -1.5}, "Ag 4d": {"electrons_per_atom": 9.9, "centre_eV": -4.88, "lower_mark_eV": -4.9, "upper_mark_eV": -4.8}}, "states_at_the_fermi_level_per_eV_per_atom": 0.64, "mean_states_per_eV_per_atom_in_ranges_from_the_fermi_level": {"−1.5 to 0 eV": 0.77, "−0.3 to 0 eV": 0.66, "0 to 0.3 eV": 0.62, "0 to 1.5 eV": 1.07}, "shares_at_the_fermi_level_percent": {"Ba 5d": 63, "Rh 4d": 4, "the rest": 33}, "states_at_the_fermi_level_per_eV_per_atom_of_its_element": {"Ba 5d": 0.61, "Rh 4d": 0.12, "Ag 4d": 0.012}}, "ground_state": {"method": "r²SCAN", "program": "our DFT code", "energy_above_hull_meV_per_atom": 21, "magnetic_order": "ferromagnetic", "kind_of_order_is_decided_in_this_method": false}, "notes_on_the_results": {"notes": ["Within 1.5 eV of the Fermi level the density of states, per eV and atom and averaged over about 0.1 eV, is highest (4.16) at the lower end of that range. Within 1.5 eV of the Fermi level it is lowest (0.26) at −0.90 eV.", "The remaining notes are on the crystal's structure and ground state.", "The magnetic order is undecided, since no order with opposed spins was tried. DFT often gives a metal weak moments that the real one lacks, so this one's may not be real."]}, "run_times": {"this_property": ["Our DFT code, r²SCAN single point with density of states, 2 runs (9 atoms, 180 k-points, 900-point k-mesh for the density of states, spin-polarised): 74 to 76 s each on 16 vCPUs (AMD EPYC).", "Of these, the runs added for the analysis of the shells (methods run: r²SCAN) used 20 vCPU-minutes.", "Of these, the runs added for the analysis of the Fermi level (methods run: r²SCAN) used 20 vCPU-minutes.", "A calculation may also rest on runs that weren't added for it."]}}